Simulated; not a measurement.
{"formula": "Ti3V2W(PO4)6", "space_group": "R3", "property": "refractive index and optical absorption", "method": {"name": "r²SCAN+U by independent particles, moved to HSE06's gap, without excitons, local fields, phonons or spin–orbit coupling", "program": "dft", "known_error": "We have no test on magnets, and in our tests on 54 other crystals with direct gaps over 1.2 eV, it missed the refractive index measured below the gap by 3% on average."}, "notes": ["In a magnet one shift for all transitions is crude, and those within an ion's own shell, which colour many such crystals, are missing. If p, d or f levels of W form a band edge, spin–orbit coupling mixes them, which can brighten a weak or forbidden transition, though not one that parity forbids, and can shrink the spread between polarisations.", "Spin–orbit coupling, which is left out, may change the gap and this spectrum.", "The onsets share the error of HSE06's gap. In our tests on 44 magnetic insulators of 3d metals, HSE06 missed the measured gap, mostly an edge of absorption, by 0.7 eV on average, and was usually too wide.", "Coordinates of k are in the reciprocal axes of the conventional cell.", "The remaining notes are on the crystal's structure and ground state.", "The gap in r²SCAN+U may be too narrow, but a U on Mo or W can also open a gap in a crystal that is really a metal.", "The magnetic orders were compared without spin–orbit coupling, which is strong on W, and can change which is lowest.", "r²SCAN+U can choose the wrong magnetic order, or give one to a crystal that really has none."], "caution": "Some of these results are doubtful; see the notes after them.", "structure": {"cell": {"a": 8.655, "c": 20.748}, "sites": [["Ti", "3a", 0, 0, 0], ["Ti", "3a", 0, 0, 0.2114], ["Ti", "3a", 0, 0, 0.5043], ["V", "3a", 0, 0, 0.3569], ["V", "3a", 0, 0, 0.8604], ["W", "3a", 0, 0, 0.7202], ["P", "9b", 0.0074, 0.7104, 0.1074], ["P", "9b", 0.0389, 0.3685, 0.2753], ["O", "9b", 0.0086, 0.1758, 0.2774], ["O", "9b", 0.0254, 0.8278, 0.1656], ["O", "9b", 0.0218, 0.8266, 0.7876], ["O", "9b", 0.1308, 0.4543, 0.3373], ["O", "9b", 0.1313, 0.6675, 0.7121], ["O", "9b", 0.1527, 0.4742, 0.2167], ["O", "9b", 0.1654, 0.4771, 0.5995], ["O", "9b", 0.1713, 0.6835, 0.1027]], "relaxed_in": "r²SCAN+U (U = 1.4 eV on Ti, 1 eV on V and 3 eV on W)", "starting_structure": "a calculated one from the Materials Project"}, "values": {"refractive_index_at_long_wavelengths": 1.96, "electronic_permittivity": 3.87, "refractive_index_at_589_nm": 1.58, "refractive_index_at_589_nm_by_polarisation": {"across c": 1.82, "along c": 1.1}, "birefringence_at_long_wavelengths": 0.23, "birefringence_at_589_nm": 0.722, "abbe_number": null, "onset_of_direct_absorption_at_1_per_μm_eV": 1.09, "onset_above_band_gap_eV": 0.01, "onset_of_direct_absorption_at_10_per_μm_eV": 1.44, "direct_absorption_at_589_nm_per_μm": 3.5, "efficiency_of_an_ideal_solar_cell_0.5_μm_thick_by_direct_absorption_percent": 23.3}, "ground_state": {"method": "r²SCAN+U", "program": "dft", "energy_above_hull_meV_per_atom": 27, "magnetic_order": "ferrimagnetic", "kind_of_order_is_decided_in_this_method": false}, "notes_on_the_results": {"notes": ["Every transition is moved up by 0.12 eV, which makes the least direct gap 1.08 eV, as in HSE06. That is also its band gap.", "The transition across r²SCAN+U's least direct gap, at the zone-boundary point k = (0, 0, 1.5), is forbidden or nearly so: its Kane energy 2|p|²/m is under 0.01 eV. No transition at that point up to 3.0 eV higher has a mean Kane energy of 1 eV.", "Some polarisation reaches 1 per μm at 1.08 eV, and at 1.19 eV all of them do, a spread of 0.11 eV. By axis, it is first reached at 1.19 eV across c and 1.08 eV along c.", "Up to 8 eV, the mean ε₂, smoothed by 0.1 eV, has 5 peaks, of which the lowest in energy and the most prominent are 1.4 at 1.4 eV, 1.3 at 1.9 eV, 2.5 at 4.3 eV and 1.8 at 6.2 eV.", "Light of 589 nm lies above the direct gap, so the index there is the real part of a complex one, which we haven't tested and which can change fast with the wavelength. The mean index doesn't rise from 656 nm to 486, where it is 1.89 and 1.82, so it has no Abbe number.", "The mean indices, the absorption, its onsets and the efficiency are from n and k averaged over the three principal polarisations, whose permittivities are the eigenvalues of the complex tensor. The electronic permittivity is the mean of those eigenvalues in the static limit, and so needn't be the mean index squared. At 589 nm the three polarisations have indices of 1.10, 1.82 and 1.82, and coefficients 4πk/λ of 9.7, 0.36 and 0.36 per μm. Where the polarisations differ much, a real film or powder can be far from their mean, depending on its grains' size and orientation.", "Sunlight (AM1.5G) offers 44.6 mA/cm² above the band gap of 1.08 eV, of which a film 500 nm thick on a mirror, with no reflection at its front, absorbs 32.5. With only the radiative loss of a perfect absorber with that gap, a film's efficiency would be 23.3%.", "HSE06 can hold up moments and open a false gap in a compound of a 4d or 5d metal that is really a metal, as many ruthenates and molybdates are.", "The remaining notes are on the crystal's structure and ground state.", "The lowest calculated mixture of competing phases rests on the fitted energy of W, with which that metal's compounds are usually off by 0.1 eV for each of its atoms, and seldom by over 0.3. Alloys and other metal-rich compounds of W are left out in r²SCAN+U, and one of them might lower the mixture.", "The magnetic order is undecided, since the lowest states are too close to rank with confidence."]}, "run_times": {"this_property": ["HSE06 single point with band energies, 2 runs (36 atoms, 16 k-points, bands at 2 k-points, spin-polarised): 1.7 to 1.8 min each on 16 vCPUs (AMD EPYC).", "PBEsol+U single point, 2 runs (36 atoms, 9 k-points, spin-polarised): 17 to 20 s each on 4 vCPUs (AMD EPYC).", "PBEsol+U search for the lowest filling of the orbitals (36 atoms, 9 k-points, spin-polarised, light settings): 1.7 min on 4 vCPUs (AMD EPYC).", "r²SCAN+U single point with independent-particle optics (36 atoms, 108 k-points, 257 bands, k·p interpolation between the k-points, spin-polarised): 1.8 min on 16 vCPUs (AMD EPYC).", "r²SCAN+U single point with independent-particle optics (36 atoms, 108 k-points, 1 k-point for the optics, 75 empty bands, spin-polarised): 2.0 min on 16 vCPUs (AMD EPYC).", "Together these used 2.1 vCPU-hours."]}}